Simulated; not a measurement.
{"formula": "Ga7AlAs8", "space_group": "F-43m", "property": "a dopant's or impurity's charge states, levels and formation energy", "of": {"defect": "Sn on Ga's site", "site": ["Ga", "4a", 0, 0, 0]}, "series": ["Guests on Ga's site in Ga7AlAs8 (F-43m)", "Sn on Ga's site in different crystals"], "results": {"r²SCAN": {"method": {"name": "r²SCAN supercell at one k-point, searched from several starting structures in PBEsol, corrected for its size, and set against HSE06's band edges, with the energies of the states that are stable or nearly so from a larger supercell of 128 atoms at four k-points", "program": "VASP 6.6.1 for the supercells and the alignment of the band edges, and our DFT code for the host's permittivities, gap in HSE06 and competing phases, with our own scripts for the search, the relaxations and the size correction", "known_error": "As it's run here, 16 levels of single donors were 0.12 eV from measured ones on average, or 39% of their mean depth. It gave no value for 4 more, which may be the harder ones. The tests of the method as it's run here weren't blind: the calculation, and our rules for which values count, were refined after results on those cases had been seen, though nothing was fitted to them. With earlier builds and no larger supercell, a blind test missed our pass mark on 20 donors, whose depths were 0.15 eV from measured ones on average (75% of the mean depth). Formation energies were checked only for 8 interstitial 3d metals in Si, and were 0.43 eV (16%) from measured ones on average, and mostly too low.", "formation_energies": "They are VASP's, all lowered by 0.02 eV, which is our DFT code's difference from it on single points at a charge of +1, each with its own elements. That is because VASP's PAW files here are lighter."}, "values": {"host_band_gap_in_HSE06_eV": 1.48, "stable_charges": [1, 0], "transition_levels": [{"charges": "+1/0", "rests_on": "a hydrogen-like model with r²SCAN's band mass", "above_valence_band_eV": 1.48, "below_conduction_band_eV": 0.01, "kind": "shallow donor"}], "formation_energy_with_fermi_level_at_valence_band_top_eV": {"+1": -0.49, "0": 0.99, "-1": 3.2}, "formation_energy_with_fermi_level_in_mid_gap_eV": 0.25, "growth_for_these_energies": {"favours_the_defect": "most", "chemical_potentials_from_elements_at_0_K_eV": {"Sn": 0.0, "Ga": -0.75}, "in_equilibrium_with": ["solid SnAs (structure by analogy)", "solid GaAs from the Materials Project"]}}, "bader_charges": {"method": "Bader's partition of r²SCAN's density in our DFT code, on VASP's structures and spins, in units of e. They are usually much smaller than formal charges.", "by_the_cell's_charge": {"+1": {"guest": 0.85, "atom_that_it_replaces": 0.77, "nearest_neighbours": [{"element": "As", "count": 4, "mean_charge": -0.73, "in_the_perfect_crystal": -0.77}]}}}, "second_code": {"method": "Our DFT code repeated the stable states in r²SCAN as single points on VASP's structures and spins, with its own PAW files and its own energies of the elements. It then searched each for a lower electronic state, with the spin free and the atoms held. The structures, the band edges, any change in a larger supercell and any hydrogen-like estimate are taken from the first calculation, so those aren't checked.", "formation_energy_from_the_elements_in_mid_gap": {"VASP_eV": 1.02, "dft_eV": 1.0, "difference_as_percent": -1.7}, "search_by_charge": {"+1": "It found no state more than 0.05 eV lower."}}}, "HSE06": {"method": {"name": "HSE06 supercell at one k-point, with the atoms relaxed from where r²SCAN left them after a search in PBEsol, and corrected for its size, with r²SCAN's changes of energy in a larger supercell of 128 atoms at four k-points", "program": "Our DFT code, after the semilocal runs in VASP 6.6.1, with our own scripts for the search, the relaxations and the size correction", "known_error": "As it's run here, 19 levels of single donors were 0.10 eV from measured ones on average, or 32% of their mean depth. It gave no value for 1 more, which may be the harder ones. The tests of the method as it's run here weren't blind: the calculation, and our rules for which values count, were refined after results on those cases had been seen, though nothing was fitted to them. With an earlier build of VASP, no larger supercell and the atoms held, a blind test missed our pass mark on 20 donors, whose depths were 0.13 eV from measured ones on average (59% of the mean depth)."}, "values": {"host_band_gap_eV": 1.48, "stable_charges": [1, 0], "transition_levels": [{"charges": "+1/0", "rests_on": "a hydrogen-like model with r²SCAN's band mass", "above_valence_band_eV": 1.48, "below_conduction_band_eV": 0.0, "kind": "shallow donor"}]}}, "DD-RSH-CAM": {"method": {"name": "DD-RSH-CAM supercell at one k-point, with the atoms relaxed from where r²SCAN left them after a search in PBEsol, and corrected for its size, with r²SCAN's changes of energy in a larger supercell of 128 atoms at four k-points", "program": "Our DFT code, after the semilocal runs in VASP 6.6.1, with our own scripts for the search, the relaxations and the size correction", "known_error": "As it's run here, 20 levels of single donors were 0.15 eV from measured ones on average, or 50% of their mean depth, and mostly too deep. The tests of the method as it's run here weren't blind: the calculation, and our rules for which values count, were refined after results on those cases had been seen, though nothing was fitted to them. With an earlier build of VASP, no larger supercell and the atoms held, a blind test missed our pass mark on 17 donors, whose depths were 0.19 eV from measured ones on average (79% of the mean depth)."}, "values": {"host_band_gap_eV": 1.71, "stable_charges": [1, 0], "transition_levels": [{"charges": "+1/0", "rests_on": "a hydrogen-like model with r²SCAN's band mass", "above_valence_band_eV": 1.71, "below_conduction_band_eV": 0.0, "kind": "shallow donor"}]}}}, "agreement": "The functionals r²SCAN, HSE06 and DD-RSH-CAM agree that this defect can turn positive (a donor level), and that it is stable at a charge of +1 and 0. A level counts here however deep it is, and needn't dope the crystal. The one level that can be compared is (+1/0): r²SCAN, HSE06 and DD-RSH-CAM make it shallow by the same hydrogen-like model, and differ by under 1% of the gap. These results aren't independent: the hybrids start from r²SCAN's structures and spins, or from each other's, and try no other charge, and r²SCAN takes HSE06's band edges.", "formation_energy_from_the_elements_in_mid_gap": {"about": "The guest comes from its element at 0 K, and any atom that it replaces returns to its own, so no compound limits their chemical potentials. The Fermi level is in the middle of HSE06's gap, and each method has its own lowest charge there. The elements have r²SCAN's structures and magnetic orders in each method, but for weak moments and moves worth under 0.05 eV, and any change that r²SCAN found in a larger supercell is added in each. Unless it's noted otherwise, the r²SCAN and rev-vdW-DF2 values are VASP's, shifted by our DFT code's difference from it on single points in r²SCAN. The HSE06 value comes from the same code and supercells as its levels, with no dispersion forces. The rev-vdW-DF2 value comes from single points in VASP on r²SCAN's structures and spins, at each charge within 0.5 eV of the lowest in r²SCAN. HSE06's and rev-vdW-DF2's formation energies haven't been checked against measurements.", "r²SCAN": {"program": "VASP, shifted towards our DFT code", "charge": 1, "energy_eV": 1.0}, "HSE06": {"program": "our DFT code", "charge": 1, "energy_eV": 0.99, "by_charge_with_fermi_level_at_valence_band_top_eV": {"+1": 0.25}}, "rev-vdW-DF2": {"program": "VASP, shifted towards our DFT code", "charge": 1, "energy_eV": 0.94}, "agreement": {"on_the_sign": "they agree", "spread_eV": 0.06, "spread_as_percent_of_the_mean_size": 6}}, "explaining_quantities": {"about": "These are for the first supercell, and the charges that came out stable, except those whose energy is only an estimate. Each functional relaxes from the last one's structure, and stops once it's predicted to gain under 8 meV more (16 in r²SCAN, after its first step), so distances may be a few hundredths of an Å off its own minimum, or still the last one's. One k-point can split bonds that should be equal, by as much as 6% for a soft centre in a narrow gap, and so a splitting of that size doesn't show a real distortion. A guest's move off its site may be false too. Orbitals are Kohn–Sham ones at the supercell's one k-point, which misses the band edges, and count from that functional's own valence-band top with no correction for the cell's charge, so they aren't transition levels. The nearest atoms needn't all be bonded.", "host_band_edges_on_r²SCAN's_structure_with_the_mean_potentials_aligned": {"r²SCAN": {"valence_band_top_eV": 0.0, "conduction_band_bottom_eV": 1.06}, "HSE06": {"valence_band_top_eV": -0.17, "conduction_band_bottom_eV": 1.31}}, "host_static_permittivity_in_r²SCAN_principal_values": [13.1, 13.1, 13.1], "r²SCAN": {"moments_and_shares": "within VASP's atomic spheres", "nearest_atoms_of_the_replaced_atom_Å": {"As": [2.45, 2.46, 2.46, 2.46]}, "by_charge": {"+1": {"no_atom_moved_in_this_functional": true, "nearest_atoms_Å": {"As": [2.6, 2.6, 2.6, 2.61]}, "guest_off_its_site_Å": 0.02, "largest_move_of_a_host_atom_Å": 0.17, "the_cell's_moment_μB": 0, "highest_filled_orbital": {"eV": -0.25, "percent_on_the_guest": 1}, "lowest_empty_orbital": {"eV": 1.45, "percent_on_the_guest": 7}}}}, "HSE06": {"moments_and_shares": "Hirshfeld's and Voronoi's, in our DFT code", "nearest_atoms_of_the_replaced_atom_Å": {"As": [2.45, 2.46, 2.46, 2.46]}, "by_charge": {"+1": {"nearest_atoms_Å": {"As": [2.58, 2.58, 2.58, 2.58]}, "guest_off_its_site_Å": 0.02, "largest_move_of_a_host_atom_Å": 0.14, "the_cell's_moment_μB": 0, "highest_filled_orbital": {"eV": -0.28, "percent_on_the_guest": 1}, "lowest_empty_orbital": {"eV": 1.87, "percent_on_the_guest": 5}}}}, "DD-RSH-CAM": {"moments_and_shares": "Hirshfeld's and Voronoi's, in our DFT code", "nearest_atoms_of_the_replaced_atom_Å": {"As": [2.46, 2.46, 2.46, 2.46]}, "by_charge": {"+1": {"nearest_atoms_Å": {"As": [2.57, 2.57, 2.58, 2.58]}, "guest_off_its_site_Å": 0.02, "largest_move_of_a_host_atom_Å": 0.14, "the_cell's_moment_μB": 0, "highest_filled_orbital": {"eV": -0.28, "percent_on_the_guest": 1}, "lowest_empty_orbital": {"eV": 1.99, "percent_on_the_guest": 6}}}}}, "structure": {"host": {"relaxed_in": "r²SCAN", "relaxed_by": "our DFT code", "cell": {"a": 11.34}, "sites": [["Ga", "4a", 0, 0, 0], ["Ga", "24g", 0.0002, 0.25, 0.25], ["Al", "4b", 0.5, 0.5, 0.5], ["As", "16e", 0.3751, 0.3751, 0.3751], ["As", "16e", 0.875, 0.875, 0.875]], "starting_structure": "an ordered model of a disordered alloy, made by putting other elements into a structure from the Materials Project or the Crystallography Open Database and relaxing it with the learned potential PET-OMat"}, "defect_in_r²SCAN": {"supercell_vectors_Å": [[0.0, 11.34, 0.0], [-11.34, 0.0, 0.0], [0.0, 0.0, 11.34]], "the_16_nearest_atoms_from_the_guest_by_charge_Å": {"+1": [["As", -1.51, 1.48, 1.51], ["As", -1.51, -1.52, -1.48], ["As", 1.48, -1.52, 1.51], ["As", 1.51, 1.5, -1.51], ["Ga", 0.02, 2.85, 2.88], ["Ga", -2.88, 2.85, -0.02], ["Ga", 2.87, 2.86, 0.03], ["Ga", -0.03, 2.86, -2.87], ["Ga", -2.88, 0.01, -2.86], ["Ga", 2.86, 0.01, 2.88], ["Ga", 2.87, -0.04, -2.87], ["Ga", 0.02, -2.88, -2.86], ["Ga", 2.86, -2.88, -0.02], ["Ga", -2.88, -0.05, 2.88], ["Ga", -2.88, -2.88, 0.04], ["Ga", -0.04, -2.88, 2.88]]}}}, "notes": {"on all the methods": ["Charges from +1 to −1 were calculated, in a supercell of 64 atoms whose images lie 11.3 Å apart. There, at one mean-value k-point, away from Γ, VASP relaxed 32 defect structures with PBEsol, and then, with r²SCAN, the best at each charge that the defect held. A relaxation stops, often at its first step in the second functional, once it is predicted to gain under 4 meV more in the first or 8 meV in the second (16 after its first step), and that gain is counted. One that runs out of steps may have up to 50 meV left. The size correction (after Kumagai and Oba) uses a static permittivity of 13.1. Of the structures in PBEsol, 4 began from random distortions on the reported site, at a charge of +1. Where PBEsol left other forms near the best there, the lowest few were relaxed in r²SCAN too. Last, one in PBEsol began from the best structure of a nearby charge. That stage found no clearly lower state that is counted. Each of two sites of Ga had its own search through the charges. The numbers here are for the site Ga1, on which the defect costs least in r²SCAN, to within 0.05 eV, at a charge of +1.", "The levels on the other site are only for information, and are from r²SCAN's energies in the first supercell, counted from HSE06's valence-band top. On Ga2 it costs as much in mid-gap, and has (+1/0) shallow, under 0.01 eV from the conduction-band bottom by a hydrogen-like model.", "Only the nearest neighbours are listed, so longer bonds may be left out.", "An element's sites are numbered in the order in which the structure lists them.", "Every value leaves out spin–orbit coupling, which in r²SCAN narrows the host's gap by 0.10 eV (10%).", "The host was relaxed with its symmetry kept. On a coarser k-mesh that both codes took, VASP's gap with the supercell's PAW files differs from our DFT code's in HSE06 by −0.015 eV (−1.0%), and in DD-RSH-CAM by −0.066 eV (−3.8%). The conduction-band bottom is set by our DFT code's gap, so depths below it from VASP's cells would change by as much against VASP's own.", "DD-RSH-CAM's share of exact exchange comes from the electronic permittivity in r²SCAN, and wasn't made self-consistent. Fitted to the screening in the random-phase approximation on r²SCAN's bands, its inverse range is 1.20 Å⁻¹.", "The search can still miss a lower structure. In 91 settled defects of a random sample, twelve further random starting structures at each charge that they held lowered the least energy at some Fermi level by over 0.1 eV in 11, in r²SCAN's first supercell. The median of those falls was 0.4 eV (17% of the gap), and the largest 1.9 eV. Counting unstable charges too, 27 of 424 states fell by over 0.1 eV. This record's values include no such further random structures.", "To scale any error here, 0.1 eV is 6.7% of this crystal's gap in HSE06. The tests and other runs of ours that the methods' notes cite mostly used earlier builds of the programs."], "on r²SCAN": ["Aligned by the mean electrostatic potential, HSE06's valence-band top lies 0.17 eV below r²SCAN's, and its conduction-band bottom 0.25 eV above r²SCAN's, whose gap is 1.06 eV with the supercell's settings. Unless it is said below, a deep level stays put while those edges move, so its depth changes by that edge's shift.", "With r²SCAN, VASP also relaxed the states that are stable or nearly so in a larger supercell, of 128 atoms whose images lie 16.0 Å apart, and corrected them likewise. That changed their energies by −0.02 eV at +1. In that cell they and the perfect crystal were last relaxed with four k-points in place of one, which by itself changed their energies by up to 0.01 eV. The results include those changes, while the structures are the first cell's. Any other charge takes the change of the nearest one that was repeated. Counting from the valence-band top, the first cell alone gave (+1/0) shallow, under 0.01 eV from the conduction-band bottom by a hydrogen-like model.", "The level (+1/0) is shallow: no deeper state of its electron was found by a search that began in PBEsol, and a hydrogen-like model with a calculated band mass of 0.082 free-electron masses binds it by under 0.01 eV. No negative state was found to be stable in the gap (though the crossing (+1/−1) lies only 0.36 eV inside the conduction band).", "At a charge of +1, it has 4 As at 2.60 Å, where Ga had 4 As at 2.46 Å.", "At a charge of −1 it or the atoms near it can rearrange, but the best such structure that was found misses being stable by 0.73 eV where it comes nearest: it has 3 As at 2.61 Å and 3 Ga at 3.12 Å, where Ga had 4 As at 2.46 Å (of which 1 As is now 3.51 Å away), and lies 1.3 Å off the site.", "These energies put the crystal 2 meV per atom above its competing phases of other formulas, which is within the functional's error, so it is taken as level with them, which narrows the chemical potentials' range or fixes them.", "With the Fermi level less than 0.49 eV above the valence-band top its energy is below zero, so it would form until it had pushed the Fermi level back.", "The chemical potentials rest on energies at 0 K in r²SCAN, by our DFT code, of the elements, the host and any competing phases, each relaxed within its symmetry and searched for lower magnetic states in small cells. Those phases were picked from lists of known and predicted crystals by earlier calculations and learned potentials' estimates, so one may have been missed. Unmeasured cells that seem to be only the host with a little of the guest weren't counted.", "The formation energy depends only on the difference between the two chemical potentials, and other pairs may give the same."], "on HSE06": ["Our DFT code then relaxed the perfect cell and three of the defect's structures in HSE06, on the same lattice. The perfect cell's atoms hardly moved. The valence-band top and the gap of 1.48 eV are HSE06's by our DFT code for the crystal's own cell, whose atoms were relaxed likewise, but on a k-mesh and with its symmetry kept. That hardly changed the gap.", "At each structure's end our DFT code searched for a lower electronic state, with the net spin free. The atoms were held in that search, so it can miss a state that is lower only once they have moved. For the states that count it found none more than 0.03 eV lower.", "With r²SCAN, VASP also relaxed the states that are stable or nearly so in a larger supercell, of 128 atoms whose images lie 16.0 Å apart, and corrected them likewise. That changed their energies by −0.02 eV at +1. In that cell they and the perfect crystal were last relaxed with four k-points in place of one, which by itself changed their energies by up to 0.01 eV. HSE06 wasn't run in that cell, and its energies at those charges are given the same changes. Any other charge takes the change of the nearest one that was repeated.", "As the Fermi level rises through the gap, the defect's charge goes from +1 to 0. (+1/0) is shallow: no deeper state of its electron was found, and a hydrogen-like model with a calculated band mass of 0.082 free-electron masses binds it by under 0.01 eV. No negative state was found to be stable in the gap (though the crossing (+1/−1) lies only 0.40 eV inside the conduction band).", "Counting from the valence-band top, the study from r²SCAN's energies, in the same gap, has (+1/0) shallow, under 0.01 eV from the conduction-band bottom by a hydrogen-like model.", "At a charge of +1, it has 4 As at 2.58 Å, where Ga had 4 As at 2.46 Å.", "The defect's own relaxation in HSE06 gained 0.00 eV at +1, 0.01 eV at 0 and 0.02 eV at −1.", "A shallow level's depth isn't the hybrid's own, since the model takes the mass and permittivity that the study in r²SCAN used."], "on DD-RSH-CAM": ["Our DFT code then relaxed the perfect cell and three of the defect's structures in DD-RSH-CAM, on the same lattice. The perfect cell's atoms moved by up to 0.01 Å, which gained 0.00 eV, and the defect's structures were given the same moves beforehand. The valence-band top and the gap of 1.71 eV are DD-RSH-CAM's by our DFT code for the crystal's own cell, whose atoms were relaxed likewise, but on a k-mesh and with its symmetry kept. That hardly changed the gap. DD-RSH-CAM's share of exact exchange falls from 100% at short range to 9% at long range, which is the inverse of the crystal's electronic permittivity, and is half way between at 0.4 Å.", "At each structure's end our DFT code searched for a lower electronic state, with the net spin free. The atoms were held in that search, so it can miss a state that is lower only once they have moved. For the states that count it found none more than 0.03 eV lower.", "With r²SCAN, VASP also relaxed the states that are stable or nearly so in a larger supercell, of 128 atoms whose images lie 16.0 Å apart, and corrected them likewise. That changed their energies by −0.02 eV at +1. In that cell they and the perfect crystal were last relaxed with four k-points in place of one, which by itself changed their energies by up to 0.01 eV. DD-RSH-CAM wasn't run in that cell, and its energies at those charges are given the same changes. Any other charge takes the change of the nearest one that was repeated.", "As the Fermi level rises through the gap, the defect's charge goes from +1 to 0. (+1/0) is shallow: no deeper state of its electron was found, and a hydrogen-like model with a calculated band mass of 0.082 free-electron masses binds it by under 0.01 eV. No negative state was found to be stable in the gap (though the crossing (+1/−1) lies only 0.19 eV inside the conduction band).", "Counting from the valence-band top, the study from r²SCAN's energies, in HSE06's gap of 1.5 eV, has (+1/0) shallow, under 0.01 eV from the conduction-band bottom by a hydrogen-like model.", "At a charge of +1, it has 4 As at 2.58 Å, where Ga had 4 As at 2.46 Å.", "At a charge of −1 it can rearrange, but the best such structure that was found misses being stable by 0.39 eV where it comes nearest: it has 3 As at 2.60 Å and 3 Ga at 3.11 Å, where Ga had 4 As at 2.46 Å (of which 1 As is now 3.40 Å away), and lies 1.3 Å off the site.", "The defect's own relaxation in DD-RSH-CAM gained 0.01 eV at +1, 0.01 eV at 0 and 0.04 eV at −1.", "A shallow level's depth isn't the hybrid's own, since the model takes the mass and permittivity that the study in r²SCAN used."]}, "run_times": ["HSE06 single point, with a search for lower states, in our DFT code (64 atoms): 180 s on 8 vCPUs (AMD EPYC).", "HSE06 relaxation, with a search for lower states, in our DFT code, 4 runs (64 atoms): 117 to 357 s each on 8 vCPUs (AMD EPYC, Intel Xeon).", "HSE06 band edges of the host in our DFT code, 2 runs (16 atoms): 17 to 40 s each on 16 vCPUs (AMD EPYC, Intel Xeon).", "HSE06 relaxation of the host's own cell in our DFT code (16 atoms): 37 s on 16 vCPUs (Intel Xeon).", "DD-RSH-CAM single point, with a search for lower states, in our DFT code (64 atoms): 259 s on 8 vCPUs (AMD EPYC).", "DD-RSH-CAM relaxation, with a search for lower states, in our DFT code, 4 runs (64 atoms): 169 to 560 s each on 8 vCPUs (AMD EPYC, Intel Xeon).", "DD-RSH-CAM band edges of the host in our DFT code (16 atoms): 20 s on 16 vCPUs (AMD EPYC).", "DD-RSH-CAM relaxation of the host's own cell in our DFT code (16 atoms): 61 s on 8 vCPUs (AMD EPYC).", "DD-RSH-CAM band edges of the host in our DFT code (16 atoms): 48 s on 8 vCPUs (AMD EPYC).", "HSE06 single point of a reference in our DFT code, 2 runs (2 to 4 atoms): 12 to 23 s each on 8 vCPUs (AMD EPYC).", "r²SCAN single point, with a search for lower states, in our DFT code, 2 runs (64 atoms): 52 to 53 s each on 8 vCPUs (AMD EPYC).", "r²SCAN single point of a reference in our DFT code, 2 runs (2 to 4 atoms): 3 to 4 s each on 8 vCPUs (AMD EPYC)."]}